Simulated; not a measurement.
{"formula": "Na2ReF7", "space_group": "C2/c", "property": "relaxed structure and formation energy", "method": {"name": "r²SCAN", "program": "dft", "known_error": "On oxides and halides in our tests, it missed measured formation enthalpies by 0.07 eV per atom and volumes by 1% on average. Its competing phases and elements may have used any of our builds. Put on one zero, their energies agreed within 0.13 meV per atom in nine of ten, but about one magnetic run in fifty ended in another state."}, "notes": ["A learned potential took the relaxation's first steps, and DFT finished it. No distortion of lower symmetry was looked for, except any that an order of spins or orbitals brings, so the crystal may be unstable against one.", "The values with spin–orbit coupling rest on a further run, with no atom moved and the spins started along c. All the others leave it out.", "The hull is built from a list of measured and predicted phases of these elements, in the same method. Most of those were relaxed by a learned potential and then loosely by DFT, which in a few left the potential's cell as it was.", "In our tests the cohesive energies of 22 transition metals missed by 0.4 eV per atom on average, and a compound carries its elements' errors in proportion.", "A label such as F1 counts that element's sites, in the structure's order.", "The formation energy is relative to bcc Na, hcp Re and F₂ molecules.", "Our list of phases has no other structure of this formula, so none was compared.", "With spin–orbit coupling a gap in r²SCAN is usually too narrow, so it needn't be nearer the real one than the gap without.", "The magnetic orders were compared without spin–orbit coupling, which is strong on Re, and can change which is lowest.", "r²SCAN can choose the wrong magnetic order, or give one to a crystal that really has none."], "caution": "Some of these results are doubtful; see the notes after them.", "values": {"formation_energy_eV_per_atom": -2.674, "energy_above_hull_meV_per_atom": 2, "cohesive_energy_eV_per_atom": 4.26, "band_gap_eV": 2.23, "gap_is_direct": false, "least_direct_gap_eV": 2.28, "density_g_per_cm3": 4.67, "volume_Å3_per_atom": 12.98, "magnetic_order": "antiferromagnetic", "kind_of_order_is_decided_in_this_method": true, "net_moment_μB_per_formula_unit": 0.0, "formation_energy_with_spin_orbit_eV_per_atom": -2.668, "band_gap_with_spin_orbit_eV": 2.04, "dimensions_of_bonding": 3, "is_polar": false, "nearest_neighbours_Å": {"Re–F": 1.94, "Na–F": 2.32}, "neighbours": {"Na": "7 F (6 at 2.32 to 2.37 and 1 at 2.67 Å)", "Re": "7 F (3 at 1.94, 2 at 1.95 and 2 at 1.96 Å)", "F1": "1 Re at 1.94 Å and 2 Na at 2.37 Å", "F2": "1 Re at 1.94 Å and 2 Na at 2.33 and 2.67 Å", "F3": "1 Re at 1.96 Å and 2 Na at 2.34 and 2.36 Å", "F4": "1 Re at 1.95 Å and 2 Na at 2.32 and 2.35 Å"}, "shortest_distances_of_other_pairs_Å": {"Na–Re": 3.56, "Na–Na": 3.62}, "lowest_mixture_of_other_formulas": [{"formula": "Na2ReF8", "space_group": "Pnma", "share_of_atoms": 0.55, "formation_energy_eV_per_atom": -2.646, "structure_is_by_analogy": true}, {"formula": "Na2ReF6", "space_group": "P4_2/mnm", "share_of_atoms": 0.45, "formation_energy_eV_per_atom": -2.711, "structure_is_from": "OQMD"}], "energy_above_that_mixture_meV_per_atom": 2}, "structure": {"cell": {"a": 12.469, "b": 6.135, "c": 8.615, "beta": 128.01}, "sites": [["Na", "8f", 0.1927, 0.0806, 0.2887], ["Re", "4e", 0, 0.6261, 0.25], ["F", "4e", 0, 0.9428, 0.25], ["F", "8f", 0.0872, 0.3272, 0.027], ["F", "8f", 0.1192, 0.3723, 0.3766], ["F", "8f", 0.1627, 0.2995, 0.7774]], "relaxed_in": "r²SCAN", "before_relaxation": {"source": "a calculated one from the Alexandria database", "space_group": "C2/c", "cell": {"a": 12.705, "b": 6.259, "c": 8.86, "beta": 127.91}, "sites": [["Na", "8f", 0.1938, 0.0852, 0.2901], ["Re", "4e", 0, 0.633, 0.25], ["F", "4e", 0, 0.9479, 0.25], ["F", "8f", 0.0908, 0.323, 0.0241], ["F", "8f", 0.1194, 0.3804, 0.3706], ["F", "8f", 0.1586, 0.2925, 0.7684]]}}, "notes_on_the_results": {"notes": ["Through its 7 F, Na shares edges with 3 Na and 2 Re, and corners with 1 Na and 3 Re. Through its 7 F, Re shares edges with 4 Na, and corners with 6 Na.", "The relaxed crystal is itself among the listed phases, one from Alexandria.", "The band gap is indirect, from the zone-boundary point k = (0, 0, 0.5) to the zone-boundary point k = (0.5, 0.5, 0). The least direct gap lies at the zone-boundary point k = (0, 0, 0.5). Here k is in the reciprocal axes of the conventional cell.", "Without a U, the gap in r²SCAN of a compound with moments on an open d shell can be several times too narrow."]}, "run_times": {"relaxation_and_ground_state": ["The learned potential PET-MAD, first guess at the structure, which DFT may not use (20 atoms): 16 s on 4 vCPUs (AMD EPYC).", "r²SCAN single point, 6 runs (20 atoms): from 6 s (36 k-points, light settings) to 33 s (36 k-points, spin-polarised, light settings) on 4 vCPUs, summing to 79 s.", "r²SCAN single point, 10 runs (spin-polarised): from 5 s (40 atoms, 18 k-points, light settings) to 18 s (20 atoms, 144 k-points) on 16 vCPUs, summing to 98 s.", "r²SCAN relaxation (20 atoms, 36 k-points, spin-polarised, 7 steps): 15 s on 16 vCPUs (AMD EPYC).", "r²SCAN single point with band energies, 2 runs (20 atoms, 144 k-points, spin-polarised): 21 s (bands at 39 k-points) and 36 s (bands at 91 k-points) on 16 vCPUs.", "r²SCAN single point with band energies (20 atoms, 24 k-points, bands at 11 k-points, spin-polarised): 15 s on 4 vCPUs (AMD EPYC).", "r²SCAN+SOC single point with band energies, 2 runs (20 atoms, 24 k-points): 15 s (bands at 11 k-points) and 28 s (with a search for the band edges over many further k-points) on 16 vCPUs (AMD EPYC).", "Together these used 64 vCPU-minutes."]}}